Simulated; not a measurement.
{"formula": "HgSO4", "space_group": "Pmn2_1", "property": "relaxed structure and ground state", "method": {"name": "revPBE+D3", "program": "dft", "in_general": "The crystal is relaxed with density functional theory in a plane-wave PAW code, using revPBE+D3, with spin. That is revPBE, a GGA functional, with the D3(BJ) correction for dispersion forces. DFT starts from a learned potential's guess (PET-MAD or PET-OMat) where that lies near the starting structure, and from the starting structure too where the guess goes far. A few collinear magnetic orders are tried wherever a moment survives, and the relaxation keeps the starting symmetry unless such an order lowers it. All this is at 0 K, for perfectly ordered crystals, without zero-point energy, spin–orbit coupling or a Hubbard U."}, "structure": {"cell": {"a": 6.621, "b": 4.868, "c": 4.927}, "sites": [["Hg", "2a", 0, 0.1856, 0], ["S", "2a", 0, 0.6769, 0.4889], ["O", "2a", 0, 0.3745, 0.4357], ["O", "2a", 0, 0.7158, 0.7883], ["O", "4b", 0.1786, 0.814, 0.3539]], "relaxed_in": "revPBE+D3", "starting_structure": "a measured one from the Crystallography Open Database", "before_relaxation": {"space_group": "Pmn2_1", "cell": {"a": 6.572, "b": 4.778, "c": 4.812}, "sites": [["Hg", "2a", 0, 0.1724, 0], ["S", "2a", 0, 0.6745, 0.4944], ["O", "2a", 0, 0.3709, 0.432], ["O", "2a", 0, 0.7124, 0.7893], ["O", "4b", 0.1791, 0.8104, 0.3561]]}}, "values": {"volume_Å3_per_atom": 13.23, "density_g_per_cm3": 6.2, "formation_energy_eV_per_atom": -0.971, "band_gap_eV": 1.49, "least_direct_gap_eV": 1.81, "magnetic_order": "none"}, "measured": ["Measured at an unlisted temperature: a = 6.572 Å, b = 4.778 Å and c = 4.812 Å (Zeitschrift für Kristallographie 153, 121, 1980; COD 8103528). The relaxed volume is 5.1% larger. In the measured cell, the relaxed fractional coordinates put every atom within 0.07 Å of its measured place."], "notes_on_the_results": {"notes": ["Relaxed HgSO₄: space group Pmn2_1, 12 atoms in the primitive cell, 13.23 Å³ per atom, 6.20 g/cm³", "Neighbours: Hg has 7 O at 2.25 to 2.78 Å [1 more O at 2.93 Å]. S has 4 O (1 at 1.49, 1 at 1.50 and 2 at 1.51 Å). O1 has 1 S at 1.50 Å and 1 Hg at 2.34 Å (S–O–Hg 123°). O2 has 1 S at 1.49 Å and 2 Hg at 2.51 and 2.78 Å. O3 has 1 S at 1.51 Å and 2 Hg at 2.25 and 2.78 Å.", "Formation energy: −0.971 eV per atom, from bcc Hg (space group Im-3m; revPBE+D3 puts this form 12 meV per atom lower than α-Hg), orthorhombic S₈ (space group Fddd) and O₂ molecules.", "Magnetism: no moments survive from a start with parallel spins.", "Band gap (revPBE+D3): 1.49 eV, indirect, from the zone-boundary point k = (0.5, 0, 0.5) to Γ. The least direct gap is 1.81 eV, at Γ. Here k is in the reciprocal axes of the conventional cell."]}, "run_times": {"this_calculation": ["revPBE+D3 single point (12 atoms, 72 k-points, spin-polarised): 11 s on 4 vCPUs (AMD EPYC).", "revPBE+D3 relaxation, 2 runs (12 atoms, 72 k-points): 16 s (6 steps) and 17 s (9 steps) on 4 vCPUs (AMD EPYC).", "revPBE+D3 relaxation (12 atoms, 240 k-points, 2 steps): 7 s on 16 vCPUs (AMD EPYC).", "revPBE+D3 single point with band energies, 3 runs (12 atoms, 72 k-points): from 8 s (bands at 17 k-points) to 17 s (bands at 103 k-points) on 4 vCPUs (AMD EPYC), summing to 34 s.", "s-dftd3, D3 dispersion energies at several volumes (12 atoms): 1 s on 4 vCPUs (AMD EPYC).", "Together these used 7.1 vCPU-minutes."]}}